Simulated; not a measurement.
{"formula": "CoPt3O8", "space_group": "R-3m", "property": "magnetic ground state among collinear orders", "method": {"name": "r²SCAN+rVV10", "program": "dft", "known_error": "On insulators without a U in our tests, it told rightly whether a magnet has a net moment or is an antiferromagnet in 124 of 135, missed measured ordered moments by 0.4 μB on average, and gave an order to 9 of 22 that really have none. Its competing phases and elements may have used one too. Put on one zero, their energies agreed within 0.13 meV per atom in nine of ten, but about one magnetic run in fifty ended in another state."}, "notes": ["The moments are spins alone, and a site's is that within a sphere whose radius is about 0.4 of its atom's shortest bond.", "The values with spin–orbit coupling rest on a further run, with no atom moved and the spins started along c. All the others leave it out.", "Without a U, the gap in r²SCAN+rVV10 of a compound with moments on an open d shell can be several times too narrow."], "caution": "Some of these results are doubtful; see the notes after them.", "structure": {"cell": {"a": 6.081, "c": 12.753}, "sites": [["Co", "3a", 0, 0, 0], ["Pt", "9e", 0.5, 0, 0], ["O", "6c", 0, 0, 0.2574], ["O", "18h", 0.1587, 0.8413, 0.0718]], "relaxed_in": "r²SCAN+rVV10", "starting_structure": "a calculated one from the Alexandria database"}, "values": {"magnetic_order": "antiferromagnetic", "kind_of_order_is_decided_in_this_method": false, "net_moment_μB_per_formula_unit": 0.0, "site_moments_μB": {"Co": [0.71, -0.71]}, "with_spin_orbit": {"sizes_of_spin_moments_μB": {"Co": 0.68}}, "without_it_on_the_same_k_points": {"sizes_of_spin_moments_μB": {"Co": 0.71}}, "list_of_orders": [{"order": "the ground state's order (spins opposed in all of the Co–Co pairs at 5.52 Å)", "energy_meV_per_magnetic_atom": -0.9}, {"order": "parallel spins", "energy_meV_per_magnetic_atom": 0}, {"order": "spins opposed in 1/3 of the Co–Co pairs at 5.52 Å", "energy_meV_per_magnetic_atom": 2.7}, {"order": "spins opposed in 2/3 of the Co–Co pairs at 5.52 Å", "energy_meV_per_magnetic_atom": 2.9}]}, "ground_state": {"method": "r²SCAN+rVV10", "program": "dft", "energy_above_hull_meV_per_atom": 98}, "notes_on_the_results": {"notes": ["By their coarse meshes of k-points, the list's energies can be several meV off.", "The magnetic order is undecided, since the lowest states are too close to rank with confidence. One of them has a net moment of 1.0 μB per formula unit, and the values are for another. Spins are opposed in all of the Co–Co pairs at 5.51 Å and in none at 6.08 Å. The spins form alternating (001) layers, 4.3 Å apart.", "This is the lowest state found from 13 collinear starts. The list's distances and energies, per Co, are from rougher runs with fewer k-points, on the structure relaxed from parallel spins. With the two compared states relaxed and with the full k-points, this state lies 0.9 meV per Co below parallel spins. The list leaves out the state without moments, which lies at +168."]}}